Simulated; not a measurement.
{"formula": "TaNbMo2", "space_group": "P4/mmm", "property": "optical response and colour of a metal", "method": {"name": "r²SCAN", "program": "dft", "known_error": "In our tests on 21 metals, its reflectance near 633 nm missed the measured one by 4 percentage points in the median, but by 19 to 28 in copper, TiN and AuAl₂, and in an earlier test by 38 in VN."}, "notes": ["The spectrum is that of independent particles, without local fields or spin–orbit coupling. The free electrons' damping isn't calculated, but taken as 0.1 eV. The transitions between bands are smeared by 0.1 eV, and their lifetimes, which would smooth peaks and dips, are left out.", "A reflectance is a flat surface's at normal incidence, and the colour is that of its mirror reflection in daylight. They and ε are means over polarisations. The film is free-standing and has that mean ε, and the sunlight is AM1.5G. The sphere is far smaller than the wavelength, and a value for a range is a mean over photon energy.", "The lowest plasmon is taken as the first energy at which ε₁ rises through zero with an ε₂ under 2, or under 5 if that zero is sharp. The strongest peak of energy loss can lie far higher. Over 8 eV ε₁ often grazes zero, so the plasmon can be many eV wide, and another zero could have counted. Its energy hasn't been tested against measurement."], "values": {"unscreened_plasma_energy_of_free_electrons_eV": 8.11, "polarisation_of_plasmon_and_onset": "none, as they are those of the mean ε", "lowest_plasmon_eV": 10.98, "interband_onset_eV": null, "reflectance_percent": {"450 nm": 54, "550 nm": 51, "633 nm": 55, "650 nm": 57}, "permittivity_at_633_nm": {"ε1": -3.1, "ε2": 18}, "interband_ε2": {"0.5 eV": 48, "0.75 eV": 32, "1 eV": 27, "1.25 eV": 28, "1.5 eV": 23, "2 eV": 17, "3 eV": 21, "5 eV": 19}, "plasmonic_quality_−ε1/ε2_at_633_nm": 0.17, "colour_CIELAB": {"L*": 77, "a*": 3, "b*": -1, "C*": 3}, "sunlight_absorbed_by_an_opaque_piece_percent": 33, "daylight_through_a_10_nm_film_percent": 23, "width_of_hyperbolic_range_eV": 0.0, "absorption_of_a_small_sphere_in_water_um2_per_um3": {"400 to 700 nm": 12, "700 to 1350 nm": 4.0}, "mean_interband_ε2_from_800_to_2500_nm": 30}, "structure": {"cell": {"a": 4.551, "c": 3.216}, "sites": [["Ta", "1a", 0, 0, 0], ["Nb", "1c", 0.5, 0.5, 0], ["Mo", "2e", 0, 0.5, 0.5]], "relaxed_in": "r²SCAN", "starting_structure": "a calculated one from the Alexandria database"}, "ground_state": {"method": "r²SCAN", "program": "dft", "energy_above_hull_meV_per_atom": 2, "magnetic_order": "none"}, "notes_on_the_results": {"notes": ["The free electrons' plasma energy is 8.11 eV (8.1 across c and 8.2 along c). The mean ε₁ first rises through zero at 2.13 eV, but with an ε₂ of 18 that is too damped to count as a plasmon. The lowest zero that is sharp, or has little loss, is the plasmon at 10.98 eV.", "Up to 8 eV, the mean ε₂ of the transitions between bands has local peaks of 22 at 2.8 eV and 25 at 4.2 eV. It is already over 1 at 0.3 eV, the lowest energy that is looked at, so no onset is given. A clear window, in which it stays under 1 just above the plasmon, is looked for only where the plasmon lies under 5 eV.", "The absorption of a small sphere of it in water has no strong, clear peak between 0.5 and 5 eV, but rises to 28 μm² per μm³ by 5 eV. The sphere's plasmon needs ε₁ near −3.5 and a small ε₂.", "From 2.99 eV to 3.12 eV, ε₁ is negative for one polarisation and positive for another, and that is the widest of several such stretches. But to count as hyperbolic it has to be larger in size than ε₂ in both, and no such range is 0.05 eV wide. Within that stretch it comes nearest at 3.04 eV, where ε is 0.48 + 21i across c and −0.57 + 21i along c."]}, "run_times": {"this_property": ["r²SCAN single point with independent-particle optics (4 atoms, 882 k-points, 441-point k-mesh for the optics, 69 bands, k·p interpolation between the k-points): 42 s on 4 vCPUs (AMD EPYC)."]}}